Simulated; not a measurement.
{"formula": "AuScS2", "space_group": "C2/m", "property": "spin–orbit splittings at the band edges", "method": {"name": "r²SCAN with spin–orbit coupling", "program": "dft", "known_error": "In our tests on 11 semiconductors with no atom heavier than tellurium, r²SCAN's split-off energies were typically 5% under the measured ones (in Carrier and Wei, arXiv:cond-mat/0403409), while its gaps are usually too narrow, and its spin splittings have had only one test against measurement (Sakano et al., arXiv:1205.3005)."}, "notes": ["The bands, and so the gap, were made self-consistent with spin–orbit coupling, with no atom moved.", "The crystal has an inversion, which with time reversal keeps every level twofold, so no band's spins are split.", "Coordinates of k are in the reciprocal axes of the conventional cell.", "The remaining notes are on the crystal's structure and ground state.", "The gap in r²SCAN is typically 20 to 30% too narrow, by our tests."], "structure": {"cell": {"a": 7.261, "b": 14.682, "c": 3.653, "beta": 113.3}, "sites": [["Au", "4i", 0.2349, 0, 0.2554], ["Sc", "4g", 0, 0.2889, 0], ["S", "8j", 0.2495, 0.3438, 0.7021]], "relaxed_in": "r²SCAN", "starting_structure": "a calculated one from the Alexandria database"}, "values": {"r²SCAN_gap_without_the_coupling_eV": 1.25, "r²SCAN_gap_with_the_coupling_eV": 1.18, "valence_top_at": "near k = (0.36, 0.08, −0.39)", "conduction_bottom_at": "near k = (0.39, 1, −0.44)", "valence_spin_splitting_meV": 0, "valence_spin_splitting_coefficient_α_eV_Å": 0, "conduction_spin_splitting_meV": 0, "conduction_spin_splitting_coefficient_α_eV_Å": 0}, "ground_state": {"method": "r²SCAN", "program": "dft", "energy_above_hull_meV_per_atom": 105, "magnetic_order": "none"}, "notes_on_the_results": {"notes": ["Without the coupling, neither edge is a threefold level that lies clear of the other bands, so no split-off energy is given."]}, "run_times": {"this_property": ["r²SCAN+SOC single point with band energies (8 atoms, 63 k-points, with a search for the band edges over many further k-points): 10 s on 16 vCPUs (Intel Xeon)."]}}